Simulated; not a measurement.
{"formula": "Sc2IrAl3", "space_group": "R-3m", "property": "Mössbauer parameters", "of": {"nucleus": "193Ir"}, "method": {"name": "r²SCAN", "program": "dft", "known_error": "These runs use's own PAW data, which differ from the ground state's."}, "notes": ["Spin–orbit coupling is left out, which can move the gradients at and beside Ir. In our tests it moved some heavy elements' by next to nothing, and Bi's in Bi₂Se₃ by over half."], "caution": "The crystal's structure or ground state is in some doubt; see the notes after the results.", "values": {"sites": {"Ir": {"isomer_shift_mm_per_s": 0.51, "quadrupole_splitting_mm_per_s": 0.8, "Vzz_1e21_V_per_m2": 5.16, "asymmetry": 0, "Vzz_axis": "along c"}}}, "structure": {"cell": {"a": 5.271, "c": 12.731}, "sites": [["Sc", "6c", 0, 0, 0.373], ["Ir", "3a", 0, 0, 0], ["Al", "9d", 0.5, 0, 0.5]], "relaxed_in": "r²SCAN", "starting_structure": "a calculated one from the Alexandria database"}, "ground_state": {"method": "r²SCAN", "program": "dft", "energy_above_hull_meV_per_atom": 56, "magnetic_order": "none"}, "notes_on_the_results": {"notes": ["The parameters are for atoms at rest. Velocities are for the γ ray of 73 keV. The splitting has the sign of eQVzz, for the ground level's tabulated quadrupole moment Q of +751 mb (Stone, IAEA, INDC(NDS)-0833, 2021).", "By Löwdin's projections in the DFT code, Ir's d orbitals hold 8.18 electrons, and dxy + dx²−y² − (dxz + dyz)/2 − dz² is +0.01, with z along the axis of Vzz. These counts move charge from anions to cations, so they compare only between sites with like neighbours, and to about 0.03 electron. A positive imbalance makes Vzz more positive, but uneven p orbitals, which aren't counted, often outweigh it.", "The isomer shift is against Ir metal, from the density at the nucleus by a straight line that is fitted to the measured shifts of 7 sites. So few sites make the known error itself unsure, and five of them are complex ions, which we calculated in salts of our own choice.", "The remaining notes are on the crystal's structure and ground state.", "The crystal lies 56 meV per atom above another structure of this formula, one from OQMD in space group P6_3/mmc."]}, "run_times": {"this_property": ["r²SCAN single point with electric field gradients (6 atoms, 16×16×16 k-mesh): 35 s on 4 vCPUs (Intel Xeon).", "r²SCAN single point with electric field gradients on a coarser k-mesh as a check (6 atoms, 12×12×12 k-mesh): 17 s on 4 vCPUs (Intel Xeon).", "r²SCAN single point (6 atoms, 1,024 k-points): 14 s on 4 vCPUs (Intel Xeon).", "Together these used 4.4 vCPU-minutes."]}}